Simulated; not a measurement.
{"formula": "GdCu3Fe4O12", "space_group": "Im-3", "property": "electric field gradients and quadrupole couplings", "method": {"name": "r²SCAN+U (U = 3 eV on Cu and 2.5 eV on Fe)", "program": "dft", "known_error": "In our tests on 74 crystals, none a known magnet or with a U, 83 quadrupole couplings lay typically 10% from the measured ones, but small ones can be far off, and in four salts with nearly degenerate d orbitals Fe's Mössbauer splittings were mostly 1.6 to 3 times too large."}, "notes": ["The gradients are for atoms at rest. Vzz is the tensor's principal value of largest size. A coupling is the size of eQVzz/h, for the isotope's tabulated quadrupole moment Q (Stone, IAEA, INDC(NDS)-0833, 2021).", "Spin–orbit coupling is left out, which can move the gradients at and beside Gd. In our tests it moved some heavy elements' by next to nothing, and Bi's in Bi₂Se₃ by over half.", "The gradients are those of the magnetic state, whose order, uneven filling of the orbitals or slight distortion can give a site a gradient or an asymmetry that the structure's symmetry forbids. Where it makes a site's atoms differ, the largest is given. An NQR line leaves out the hyperfine field of that order, which would split it.", "The remaining notes are on the crystal's structure and ground state.", "The measured crystal that matches it was made under high pressure, and may be only metastable at normal pressure.", "In our tests on oxides, the gap in r²SCAN with a U missed measured ones by 0.5 eV on average, and was about as often too wide as too narrow.", "r²SCAN+U can choose the wrong magnetic order, or give one to a crystal that really has none."], "caution": "Some of these results are doubtful; see the notes after them.", "values": {"sites": {"Gd": {"Vzz_1e21_V_per_m2": 0.0}, "Cu": {"Vzz_1e21_V_per_m2": -13.1, "asymmetry": 0.29, "Vzz_axis": "along ⟨100⟩", "isotope": "63Cu", "quadrupole_coupling_size_MHz": 69.8, "highest_NQR_line_MHz": 35.4}, "Fe": {"Vzz_1e21_V_per_m2": -0.76, "asymmetry": 0.0}, "O": {"Vzz_1e21_V_per_m2": 8.29, "asymmetry": 0.97, "isotope": "17O", "quadrupole_coupling_size_MHz": 5.13, "highest_NQR_line_MHz": 1.36}}}, "structure": {"cell": {"a": 7.381}, "sites": [["Gd", "2a", 0, 0, 0], ["Cu", "6b", 0, 0.5, 0.5], ["Fe", "8c", 0.25, 0.25, 0.25], ["O", "24g", 0, 0.1659, 0.3088]], "relaxed_in": "r²SCAN+U (U = 3 eV on Cu and 2.5 eV on Fe)", "starting_structure": "a measured one from the Crystallography Open Database"}, "ground_state": {"method": "r²SCAN+U", "program": "dft", "energy_above_hull_meV_per_atom": 35, "magnetic_order": "antiferromagnetic"}, "notes_on_the_results": {"notes": ["By Löwdin's projections, Cu's d orbitals hold 9.22 electrons, and dxy + dx²−y² − (dxz + dyz)/2 − dz² is −0.68, with z along the axis of Vzz. These counts move charge from anions to cations, so they compare only between sites with like neighbours, and to about 0.03 electron. A positive imbalance makes Vzz more positive, but uneven p orbitals, which aren't counted, often outweigh it.", "Where the asymmetry is near 1, Vzz's sign and axis say little.", "The remaining notes are on the crystal's structure and ground state.", "The electrons with a U may settle in several states, and this is the lowest that a search found in this cell."]}, "run_times": {"this_property": ["r²SCAN+U single point with electric field gradients, 2 runs (40 atoms, 5×5×5 k-mesh, spin-polarised): 4.0 to 4.5 min each on 16 vCPUs (AMD EPYC).", "r²SCAN+U single point, 2 runs (40 atoms, 5×5×5 k-mesh, spin-polarised): 3.2 to 4.6 min each on 16 vCPUs (AMD EPYC).", "Together these used 4.3 vCPU-hours."]}}